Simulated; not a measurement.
{"step": "AlH2F* → AlHF* + H*", "face": "Al₃Ta(110)", "about": "Part of a network of reactions for the thermal atomic layer deposition of Al3Ta on itself. The slab was cut from the crystal at rev-vdW-DF2's lattice (a = 3.846, c = 8.550 Å), and is 8.1 Å thick, with its lowest 57% of atoms held and Al outermost. In rev-vdW-DF2 it had the lowest surface energy of 23 endings of 9 low-index faces that aren't polar, each in its smallest cell, at chemical potentials midway between those of the film's equilibria with its two neighbouring solids. In rev-vdW-DF2's tests of this slab with Cl, CO and an adatom, a finer k-mesh than the energies' moved an energy of adsorption by up to 0.01 eV (0.7%), a wider cell (where the site was the same) by 0.01 eV (0.6%), and more held layers by 0.04 eV (2.3%), where the percentages are of those energies' mean size.", "method": "Plane-wave PAW DFT in our DFT code. rev-vdW-DF2 made the structures and vibrations, from starts that learned potentials proposed, and r²SCAN+rVV10, optB88-vdW and RPBE are single points on those structures. optB88-vdW is close kin to rev-vdW-DF2, so their agreement shows little, and RPBE has no dispersion, so it binds large fragments too weakly. A star marks what is adsorbed. Each fragment is alone in its cell on a clean face, where a film that grows is crowded and rough. Energies are electronic, with no zero-point energy unless they say so. The slab is Al66Ta18, with its lowest 48 atoms held, in a cell of 1.40 nm² by 25 Å, with a dipole correction. Its k-mesh is 2×2 shifted for structures and 3×3 for energies, which are extrapolated from a Gaussian smearing of 0.2 eV. Each energy had a search for lower electronic states. rev-vdW-DF2's also tested for a magnet, and the other methods have spin only where it found one. Wavenumbers are with the slab held still, so by the reduced mass the stretch of a bond to one of its atoms is too low, by up to about half where that atom is much the lighter. Reactants and products are each at their lowest found, and apart, from runs that aren't among those timed here. Free molecules and solids were relaxed in rev-vdW-DF2 too, in cells and meshes of their own, and each method has one cutoff for them and the slab. Atoms count as bonded within 1.22 times the sum of their covalent radii plus 0.1 Å, and hollows of different stacking aren't told apart.", "search": "The learned potential PET-MAD began 18 scans and 40 guesses with the bonds half made, and refined the lowest, which it also tried at 24 other places. Another learned potential climbed from 32 copies of the lowest tops. DFT tried 4 of the lowest paths, and a lower one may exist. Moves between sites and conformers are taken to be faster than the step. One calculator jumped between all these structures, which is the likely cause of any warning on its trajectory's energy.", "known_errors": ["Against 15 barriers of small molecules on Ru, Rh, Ir and NiAl, derived from measurements (three are those of functionals that match molecular beams, one of them RPBE), the mean absolute error was 0.41 eV (46% of the mean size) in rev-vdW-DF2, 0.50 (55%) in r²SCAN+rVV10, 0.35 (39%) in optB88-vdW and 0.16 (18%) in RPBE. On average rev-vdW-DF2 put the 7 from the gas 0.56 eV (77%) too low, the 5 splittings on the surface 0.29 eV (31%) too low and the 3 recombinations 0.28 eV (22%) too high. In rev-vdW-DF2, 29 differences between them of over 0.2 eV (0.87 on average) were 58% off, and 86% had the right sign. So rev-vdW-DF2 missed our pass mark (0.2 eV and 25%, with differences under 50% off and 85% right in sign). RPBE met it. Trends between faces are barely tested. No measured case had a halogen, a precursor or a large ligand, or was on Mo or a silicide.", "In all 26 whole reactions that were checked against tabulated enthalpies (of metal halides, carbonyls and RuO₄), all four methods put the way from the gaseous precursor to the film too far uphill, by a mean 1.6 to 1.9 eV a molecule (47% to 57% of the mean size). Their spread doesn't show this error, and how it's shared among the steps is unknown.", "A random 162 steps were searched again on PET-MAD alone, about three times as hard and from another seed. In rev-vdW-DF2 its top was over 0.1 eV lower (about 14% of a typical barrier) in 24, and that much higher in 11. Only 10 of the lower ones were converged saddles that lead to the products, and those were at most 0.5 eV lower.", "As a test of the program alone, VASP made r²SCAN+rVV10 single points on the same structures for 1099 steps of smaller fragments without spin. Its barriers differed from our DFT code's by a mean 0.004 eV (0.6% of their mean size), and by at most 0.03."], "outcome": "The top is a saddle that was converged on DFT's forces, with a negative curvature along its mode. DFT relaxations from its two sides gave the structures before and after it. Those could stop at 0.05 eV/Å, so either may be a shelf and no true minimum.", "top_above_the_reactants_eV": {"rev-vdW-DF2": 0.48, "r²SCAN+rVV10": 0.54, "optB88-vdW": 0.5, "RPBE": 0.48, "range": "0.06 eV, 12% of their mean size (0.06 eV without RPBE)"}, "top_above_the_free_molecule_eV": {"rev-vdW-DF2": -1.55, "r²SCAN+rVV10": -1.79, "optB88-vdW": -1.49, "RPBE": -1.1, "range": "0.69 eV, 47% of their mean size (0.30 eV without RPBE)", "signs": "agree"}, "reaction_energy_eV": {"rev-vdW-DF2": 0.66, "r²SCAN+rVV10": 0.72, "optB88-vdW": 0.68, "RPBE": 0.66, "range": "0.06 eV, 9% of their mean size (0.06 eV without RPBE)", "signs": "agree"}, "rates": {"about": "By transition-state theory, at kT/h over the highest in free energy of the top and the two sides, with no tunnelling, diffusion or count of equivalent paths. Where two fragments meet, a constant is per site, and is to be multiplied by both coverages. The adsorbate's atoms vibrate harmonically on a rigid slab, with imaginary modes and those under 50 cm⁻¹ raised to that, which understates the entropy of what is loosely bound.", "°C": [200, 300, 400], "forward": {"rev-vdW-DF2_zero_point_change_to_the_top_eV": -0.06, "rev-vdW-DF2_prefactor_over_the_top_at_300_°C_per_s": "1.5e+13", "log10_rate_constant_per_s": {"rev-vdW-DF2": [6.6, 7.9, 8.8], "r²SCAN+rVV10": [6.0, 7.4, 8.4], "optB88-vdW": [6.4, 7.7, 8.7], "RPBE": [6.7, 8.0, 8.9], "range": [0.7, 0.6, 0.5], "range_without_RPBE": [0.6, 0.5, 0.4]}}, "backward": "In every method its free energy only falls, so it's at the theory's ceiling of kT/h, about 1e13 per s.", "from_the_gas": {"about": "Of an ideal gas that is trapped at every collision, and then either leaves or takes this step, on 15 sites a nm².", "collisions_per_site_and_s_at_10_Pa": [12000.0, 11000.0, 9800.0], "log10_chance_per_collision": {"rev-vdW-DF2": [0.0, 0.0, 0.0], "r²SCAN+rVV10": [0.0, 0.0, 0.0], "optB88-vdW": [0.0, 0.0, 0.0], "RPBE": [0.0, 0.0, 0.0], "range": [0.0, 0.0, 0.0], "range_without_RPBE": [0.0, 0.0, 0.0]}}}, "in_rev-vdW-DF2": {"apart": {"AlH2F*": "Al to 3 Al and 1 Ta; F to 1 Al; H to 1 Al", "AlHF*": "Al to 4 Al and 1 Ta; F to 1 Al", "H*": "H to 2 Al"}, "along_the_path": {"before": {"eV_against_the_top_on_the_structures_mesh": -0.47, "parting_Al1–H4_Å": 1.8, "bonded": "Al to 3 Al and 1 Ta; F to 1 Al; H to 1 Al"}, "top": {"eV_against_the_top_on_the_structures_mesh": 0.0, "parting_Al1–H4_Å": 2.6, "bonded": "Al to 4 Al and 1 Ta; F to 1 Al; H to 1 Al"}, "after": {"eV_against_the_top_on_the_structures_mesh": -0.06, "parting_Al1–H4_Å": 2.83, "bonded": "Al to 4 Al and 1 Ta; F to 1 Al; H to 2 Al"}}, "at_the_top": {"bonds_to_the_slab_Å": {"Al1–Ta(s)": [2.66], "Al1–Al(s)": [2.81, 2.95, 2.95, 3.02], "F2–Al(s)": [1.89], "H4–Al(s)": [1.69]}, "own_bonds_Å": {"Al1–F2": 1.87, "Al1–H3": 1.59}, "bader_charge_e": -1.05, "bader_charges_e": {"Al1": 1.4, "F2": -0.97, "H3": -0.7, "H4": -0.78}, "work_function_eV": {"clean": 4.01, "with_it": 4.31}, "d_band_centre_of_the_bonded_atoms_when_clean_eV": 0.47, "largest_move_of_a_slab_atom_Å": 0.19, "wavenumbers_cm-1": "393i 99 135 164 258 297 411 446 564 609 1444 1857", "structure_Å": "Al1 0.00 0.00 1.41; F2 1.15 -1.41 1.85; H3 -0.65 0.38 2.81; H4 0.29 2.58 1.48; Ta(s) -0.10 0.08 -1.25; Al(s) 1.34 -2.10 0.09; Al(s) -1.43 2.26 0.00; Al(s) -1.48 -2.07 -0.08; Al(s) 1.31 2.32 0.16"}}, "notes": ["No barrier was sought between the gas and its adsorbed state.", "In rev-vdW-DF2, r²SCAN+rVV10, optB88-vdW, RPBE the top lies below the reactants or the products, so the barrier is only the rise to the higher of those."], "notes_on_the_results": {"doubts": ["The minimum just after the top lies 0.21 eV below the products apart, so the way back from there is that much higher."]}, "run_times": ["a search for a fragment's poses with the learned potential PET-MAD (88 atoms): 151 s on 16 vCPUs (AMD EPYC).", "a search for a step's saddles with the learned potential PET-MAD (88 atoms): 326 s on 16 vCPUs (AMD EPYC).", "rev-vdW-DF2 search for a saddle and its ends in our DFT code, with the learned potential PET-MAD choosing the steps, 2 runs (88 atoms): 1,160 to 1,432 s each on 16 vCPUs (Intel Xeon).", "rev-vdW-DF2 relaxation of a slab in our DFT code (84 atoms): 35 s on 16 vCPUs (AMD EPYC).", "rev-vdW-DF2 single point on a slab in our DFT code, with a search for lower electronic states, 3 runs (84 to 88 atoms): 18 to 287 s each on 16 vCPUs (AMD EPYC, Intel Xeon).", "r²SCAN+rVV10 single point on a slab in our DFT code, with a search for lower electronic states, 2 runs (84 to 88 atoms): 126 to 195 s each on 16 vCPUs (AMD EPYC, Intel Xeon).", "optB88-vdW single point on a slab in our DFT code, with a search for lower electronic states, 2 runs (84 to 88 atoms): 29 to 52 s each on 16 vCPUs (AMD EPYC).", "RPBE single point on a slab in our DFT code, with a search for lower electronic states, 2 runs (84 to 88 atoms): 28 to 102 s each on 16 vCPUs (AMD EPYC, Intel Xeon).", "searches for saddles and their ends with a learned potential, and not DFT (88 atoms): 7 s on one shared H100.", "rev-vdW-DF2 force constants of an adsorbate by finite differences in our DFT code (88 atoms): 303 s on 16 vCPUs (AMD EPYC)."]}